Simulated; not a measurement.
{"formula": "ScAg4", "space_group": "I4/m", "property": "electron–phonon coupling and superconductivity", "method": {"name": "Harmonic phonons and their coupling to the electrons by linear response in r²SCAN, without spin–orbit coupling, and then the isotropic Eliashberg equations, with an assumed μ* of 0.13, the conventional value (arXiv:cond-mat/9604124), which we take at the phonons' root mean square energy", "program": "dft", "known_error": "In our tests on 39 superconductors it gave 0.3 to 5.5 times the measured transition temperature, and typically 1.3 times, on 20 its λ was typically 1.5 times the value inferred from experiment, and a few metals that hardly superconduct, or don't, got transitions of up to 12 K."}, "notes": ["The mesh of phonons stands for a supercell 12 Å wide. The electrons' smearing of 0.4 eV, with which the phonons were calculated, can hide a weak charge-density wave. For the sums over the Fermi surface, the phonons and their coupling were interpolated onto a much denser mesh.", "A transition temperature of zero means that none was found down to 0.1 K."], "caution": "Some of these results are doubtful; see the notes after them.", "values": {"electron_phonon_coupling_lambda": 0.16, "lambda_by_the_element_that_moves": {"Sc": 0.05, "Ag": 0.12}, "three_lowest_branches_share_of_lambda_percent": 29, "most_strongly_coupled_share_of_the_zone_that_gives_half_of_lambda_percent": 41, "superconducting_temperature_K": 0.0, "superconducting_temperature_at_other_mu_star_K": {"0.10": 0, "0.16": 0}, "superconducting_temperature_anisotropic_K": 0.0, "sommerfeld_coefficient_with_phonon_enhancement_mJ_per_K2_per_mol_of_formula_units": 5.1, "states_of_both_spins_at_fermi_level_per_eV_per_atom": 0.38, "plasma_energy_eV": 4.4, "root_mean_square_fermi_speed_1e6_m_per_s": 0.59, "coupling_weighted_logarithmic_mean_phonon_energy_meV": 14, "coupling_weighted_root_mean_square_phonon_energy_meV": 17, "lambda_times_mean_square_phonon_energy_meV2": 48, "phonon_energy_below_which_half_of_lambda_lies_meV": 13, "highest_phonon_energy_meV": 26}, "structure": {"cell": {"a": 6.604, "c": 4.069}, "sites": [["Sc", "2a", 0, 0, 0], ["Ag", "8h", 0.1997, 0.4003, 0]], "relaxed_in": "r²SCAN", "starting_structure": "a measured one from the Crystallography Open Database"}, "ground_state": {"method": "r²SCAN", "program": "dft", "energy_above_hull_meV_per_atom": 0, "magnetic_order": "none"}, "notes_on_the_results": {"notes": ["With an eighth of the points on the mesh for the Fermi surface, λ comes out 2% lower. The full mesh's density of states is within 3% of the converged one. The phonons' own mesh wasn't refined. The phonons were calculated directly at none of the wavevectors that would double the primitive cell, so an instability there could be missed."]}, "run_times": {"this_property": ["r²SCAN single point, 2 runs (5 atoms): 6 s (96 k-points) and 14 s (1,215 k-points) on 4 vCPUs (AMD EPYC).", "r²SCAN relaxation (5 atoms, 500 k-points, 3 steps): 11 s on 4 vCPUs (AMD EPYC).", "r²SCAN DFPT electron–phonon coupling with its ground state, Boltzmann resistivity and Eliashberg equations (5 atoms, 9×9×9 k-mesh, 3×3×3 q-mesh, 20×20×20 fine k- and q-mesh): 64 min on 60 vCPUs (Intel Xeon).", "Together these used 64 vCPU-hours."]}}